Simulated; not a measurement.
{"formula": "Sc2Mg2Zn", "space_group": "I4/mmm", "property": "optical response and colour of a metal", "method": {"name": "r²SCAN", "program": "dft", "known_error": "In our tests on 21 metals, its reflectance near 633 nm missed the measured one by 4 percentage points in the median, but by 19 to 28 in copper, TiN and AuAl₂, and in an earlier test by 38 in VN."}, "notes": ["The spectrum is that of independent particles, without local fields or spin–orbit coupling. The free electrons' damping isn't calculated, but taken as 0.1 eV. The transitions between bands are smeared by 0.1 eV, and their lifetimes, which would smooth peaks and dips, are left out.", "A reflectance is a flat surface's at normal incidence, and the colour is that of its mirror reflection in daylight. They and ε are means over polarisations. The film is free-standing and has that mean ε, and the sunlight is AM1.5G. The sphere is far smaller than the wavelength, and a value for a range is a mean over photon energy.", "These are the figures of the magnetic order that is given, and can change much with that order. The plasma energy and colour can be far off if the moments are false.", "The lowest plasmon is taken as the first energy at which ε₁ rises through zero with an ε₂ under 2, or under 5 if that zero is sharp. The strongest peak of energy loss can lie far higher. Over 8 eV ε₁ often grazes zero, so the plasmon can be many eV wide, and another zero could have counted. Its energy hasn't been tested against measurement."], "caution": "The crystal's structure or ground state is in some doubt; see the notes after the results.", "structure": {"cell": {"a": 3.342, "c": 19.051}, "sites": [["Sc", "4e", 0, 0, 0.4149], ["Mg", "4e", 0, 0, 0.1991], ["Zn", "2a", 0, 0, 0]], "relaxed_in": "r²SCAN", "starting_structure": "a guess, made by putting other elements into another crystal's structure, and relaxing or resizing it with learned potentials"}, "values": {"unscreened_plasma_energy_of_free_electrons_eV": 3.15, "least_unscreened_plasma_energy_over_polarisations_eV": 2.73, "polarisation_of_plasmon_and_onset": "across c", "lowest_plasmon_eV": 12.53, "interband_onset_eV": null, "reflectance_percent": {"450 nm": 54, "550 nm": 62, "633 nm": 65, "650 nm": 65}, "permittivity_at_633_nm": {"ε1": -9.4, "ε2": 18}, "interband_ε2": {"0.5 eV": 58, "0.75 eV": 57, "1 eV": 44, "1.25 eV": 33, "1.5 eV": 28, "2 eV": 17, "3 eV": 8.7, "5 eV": 7.1}, "plasmonic_quality_−ε1/ε2_at_633_nm": 0.53, "colour_CIELAB": {"L*": 83, "a*": 1, "b*": 7, "C*": 7}, "sunlight_absorbed_by_an_opaque_piece_percent": 37, "daylight_through_a_10_nm_film_percent": 29, "width_of_hyperbolic_range_eV": 0.0, "absorption_of_a_small_sphere_in_water_um2_per_um3": {"400 to 700 nm": 22, "700 to 1350 nm": 4.4}, "mean_interband_ε2_from_800_to_2500_nm": 44}, "ground_state": {"method": "r²SCAN", "program": "dft", "energy_above_hull_meV_per_atom": 9, "magnetic_order": "antiferromagnetic"}, "notes_on_the_results": {"notes": ["The free electrons' plasma energy is 3.15 eV (3.3 across c and 2.7 along c). The plasmon is given for light polarised across c, where the crystal conducts best. With the transitions between bands, the lowest plasmon lies at 12.53 eV, where that polarisation's ε₁ rises through zero and ε₂, with the free electrons' part, is 0.17.", "Up to 8 eV, the mean ε₂ of the transitions between bands has a local peak of 7.4 at 5.1 eV. For light polarised across c, the ε₂ of the transitions between bands is already over 1 at 0.3 eV, the lowest energy that is looked at, so no onset is given. A clear window, in which it stays under 1 just above the plasmon, is looked for only where the plasmon lies under 5 eV.", "At 633 nm, depending on the polarisation, it reflects 64% across c and 66% along c, a contrast of 3 points by the unrounded values.", "Between 0.5 and 5 eV, a small sphere of it in water absorbs with its most prominent peak at 4.28 eV, where its cross-section for each volume is 84 μm² per μm³ and ε is −2.5 + 4.6i for the polarisation that absorbs most. The sphere's plasmon needs ε₁ near −3.5 and a small ε₂.", "From 0.43 eV to 0.99 eV, ε₁ is negative for one polarisation and positive for another. But to count as hyperbolic it has to be larger in size than ε₂ in both, and no such range is 0.05 eV wide. Within that stretch it comes nearest at 0.83 eV, where ε is −14 + 53i across c and 17 + 66i along c.", "The remaining notes are on the crystal's structure and ground state.", "DFT often gives a metal weak moments that the real one lacks, so this one's may not be real."]}, "run_times": {"this_property": ["r²SCAN single point with independent-particle optics (10 atoms, 512 k-points, 128-point k-mesh for the optics, 137 bands, k·p interpolation between the k-points, spin-polarised): 71 s on 16 vCPUs (AMD EPYC)."]}}